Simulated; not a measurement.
{"formula": "NaSrMnBr5", "space_group": "C2/c", "property": "magnetic ground state among collinear orders", "method": {"name": "r²SCAN+U+rVV10 (U = 1.7 eV on Mn)", "program": "dft", "known_error": "On oxides and halides with a U in our tests, it told rightly whether a magnet has a net moment or is an antiferromagnet in 158 of 184, missed measured ordered moments by 0.3 μB on average, and gave an order to 10 of 11 that really have none. Its competing phases and elements may have used any of our builds. Put on one zero, their energies agreed within 0.13 meV per atom in nine of ten, but about one magnetic run in fifty ended in another state."}, "notes": ["The moments are spins alone, and a site's is that within a sphere whose radius is about 0.4 of its atom's shortest bond.", "In our tests on five chlorides and bromides, the gap in r²SCAN with a U was up to 1.5 eV too narrow."], "caution": "Some of these results are doubtful; see the notes after them.", "values": {"magnetic_order": "antiferromagnetic", "kind_of_order_is_decided_in_this_method": false, "net_moment_μB_per_formula_unit": 0.0, "site_moments_μB": {"Mn": [4.43, -4.43]}, "list_of_orders": [{"order": "the ground state's order (spins opposed in all of the Mn–Mn pairs at 5.72 Å and none at 6.76 Å)", "energy_meV_per_magnetic_atom": -0.4}, {"order": "spins opposed in none of the Mn–Mn pairs at 5.72 Å and all at 6.76 Å", "energy_meV_per_magnetic_atom": -0.4}, {"order": "spins opposed in half of the Mn–Mn pairs at 5.72 Å and half at 6.76 Å", "energy_meV_per_magnetic_atom": -0.4}, {"order": "spins opposed in half of the Mn–Mn pairs at 5.72 Å and none at 6.76 Å", "energy_meV_per_magnetic_atom": -0.3}, {"order": "parallel spins", "energy_meV_per_magnetic_atom": 0}]}, "structure": {"cell": {"a": 9.459, "b": 12.219, "c": 10.404, "beta": 113.92}, "sites": [["Na", "4e", 0, 0.3547, 0.25], ["Sr", "4a", 0, 0, 0], ["Mn", "4e", 0, 0.6767, 0.25], ["Br", "4e", 0, 0.1169, 0.25], ["Br", "8f", 0.1559, 0.2037, 0.6609], ["Br", "8f", 0.1607, 0.4512, 0.9443]], "relaxed_in": "r²SCAN+U+rVV10 (U = 1.7 eV on Mn)", "starting_structure": "a calculated one from the Alexandria database"}, "ground_state": {"method": "r²SCAN+U+rVV10", "program": "dft", "energy_above_hull_meV_per_atom": 101}, "notes_on_the_results": {"notes": ["By their coarse meshes of k-points, the list's energies can be several meV off.", "The lowest orders that were compared lie within 1 meV per magnetic atom of each other, so in this method the crystal would order only below about 10 K, if at all, unless other pairs of spins couple more strongly.", "The magnetic order is undecided, since the lowest states are too close to rank with confidence. One of them has a net moment of 5.0 μB per formula unit, and the values are for another. Spins are opposed in all of the Mn–Mn pairs at 5.72 Å and in none at 6.76 Å. The spins form alternating (100) layers, 4.3 Å apart.", "This is the lowest state found from nine collinear starts. The list's distances and energies, per Mn, are from rougher runs with fewer k-points, on the structure relaxed from parallel spins. With the full k-points, and relaxed only where that promised a gain, this state lies 0.4 meV per Mn below parallel spins. Relaxing this order promised next to no gain, so its structure is the one to which the parallel start relaxed. The gap depends on the order: in r²SCAN+U+rVV10 and on the same k-points, another state, with a net moment of 5.0 μB per formula unit, has a gap that is 0.18 eV narrower. The list leaves out further states, from −0.2 up."]}}